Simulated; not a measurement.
{"formula": "Cs2PdAs2", "space_group": "Cmcm", "property": "large polarons", "method": {"name": "r²SCAN+rVV10, by Fröhlich's model and Feynman's solution of it, from the band masses, the Born charges and the vibrations at Γ, with the response to a field in r²SCAN", "program": "dft", "known_error": "In our tests on six simple semiconductors and halides, the electrons' coupling lay within 20% of the value that follows from measurements in five (listed by Devreese, arXiv:cond-mat/0004497) and was half of it in CuCl (whose measured phonon we took from memory), and holes, edges of d or f bands and compounds of Pb, Bi or Po weren't tested."}, "notes": ["Spin–orbit coupling is left out. Where an edge is made of the levels of As, other than s levels, it can change that carrier's mass severalfold, and the other values change with the mass.", "Masses are in electron masses, at the polar phonons' energy from each band edge, and α is the Fröhlich coupling. The model leaves out short-range forces, which can trap a carrier whatever its α.", "Here k is in the reciprocal vectors of the cell that is given."], "caution": "Some of these results are doubtful; see the notes after them.", "values": {"electron_frohlich_coupling": 1.72, "electron_polaron_binding_meV": 20, "electron_polaron_mass_m_e": 1.0, "hole_frohlich_coupling": 2.82, "hole_polaron_binding_meV": 33, "hole_polaron_mass_m_e": 2.7, "mean_longitudinal_polar_phonon_meV": 11}, "structure": {"cell": {"a": 6.997, "b": 14.956, "c": 6.332}, "sites": [["Cs", "4c", 0, 0.2081, 0.25], ["Cs", "4c", 0, 0.5893, 0.25], ["Pd", "4a", 0, 0, 0], ["As", "8g", 0.1714, 0.8979, 0.25]], "relaxed_in": "r²SCAN+rVV10", "starting_structure": "a calculated one from the Materials Project"}, "ground_state": {"method": "r²SCAN+rVV10", "program": "dft", "energy_above_hull_meV_per_atom": 0, "magnetic_order": "none"}, "notes_on_the_results": {"notes": ["ε∞ is 6.99 and ε₀ is 11.3, and 1/ε∞ − 1/ε₀, as a mean over directions, is 0.0569. The longitudinal polar modes that screen most lie between 8 and 19 meV.", "Electrons, at a point near k = (0.57, 0.07, 0.29): the conductivity mass is 0.73, and α uses ⟨√m⟩² = 0.75. Summed over the polar modes, α is 1.72, and with a mean phonon of 11 meV the length √(ħ/2mω) is 21.3 Å. The polaron is bound by 19.7 meV, and its mass is 1.0. Another valley at Γ, 0.11 eV further from the gap, is left out.", "Holes, at Γ: the conductivity mass is 1.1, and α uses ⟨√m⟩² = 1.7. Summed over the polar modes, α is 2.82, and with a mean phonon of 11 meV the length √(ħ/2mω) is 14.0 Å. The polaron is bound by 33.4 meV, and its mass is 2.7. With the band's anisotropy, the coupling is taken to add to the polaron's mass as α = 3.97 would in a round band. By direction and band, the masses run from about 0.41 to 5.5 or more, so one mass stands for them only roughly. Another valley at a point near k = (0, 0, 0.49), 0.06 eV further from the gap, is left out.", "With so narrow a calculated gap, ε∞ and a light band's mass can be far off, and the polarons' values with them.", "The remaining notes are on the crystal's structure and ground state.", "At its size, the gap in r²SCAN+rVV10 is typically 20 to 40% too narrow, by our tests, and can be under half the real one."]}, "run_times": {"this_property": ["r²SCAN+rVV10 finite-difference Γ-point phonons with their ground state (10 atoms, 90 k-points): 52 s on 16 vCPUs (AMD EPYC).", "r²SCAN DFPT permittivity and Born charges with their ground state (10 atoms, 90 k-points, further k-points of its own for the field's response): 61 s on 16 vCPUs (AMD EPYC).", "r²SCAN+rVV10 single point with band energies, 2 runs (10 atoms, 36 k-points): 10 s (bands at 56 k-points) and 20 s (bands at 393 k-points) on 16 vCPUs (AMD EPYC).", "r²SCAN+rVV10 single point with band energies, 5 runs (10 atoms, 36 k-points): from 8 s to 12 s (both of those: bands at 4 k-points) on 4 vCPUs (AMD EPYC), summing to 49 s.", "Together these used 41 vCPU-minutes."]}}